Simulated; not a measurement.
{"material": "amorphous Ge₂₉Sb₂₇S₂₈Se₁₆", "family": "selector and phase-change alloys", "design": {"base": "Ge", "second": "Se", "second_percent": 16, "third": "Sb", "third_percent": 27, "fourth": "S", "fourth_percent": 28}, "nominal_atomic_percent": {"Ge": 29.0, "S": 28.0, "Sb": 27.0, "Se": 16.0}, "method": "One cell of this glass, which learned potentials quenched from the melt and DFT then relaxed. One cell's values scatter about the glass's. The melts were cooled under a load, which was chosen to bring six trial glasses near their measured densities. So fast a quench leaves more disorder than a real glass has, and the composition may really crystallise or unmix. VASP then calculated the cells in r²SCAN+rVV10 at one k-point, without spin. A cell counts as relaxed if no force is over 0.15 eV/Å. A learned potential proposes how the ions follow a strain or a field, and directions in which it slides are pinned. That can leave one cell's modulus a fifth too high. The moduli are Voigt's averages, an upper bound. Neighbours are counted within 0.4 Å of the sum of their covalent radii but not across four-membered rings, and their means are over the atoms. The mean bond length averages each kind of bond's median. The formation energy is from the elements' crystals and molecules, whose runs had their own cutoff and k-meshes, with no correction. The electrons' responses are plain r²SCAN's. The spectrum is of independent electrons on a finer mesh, with the empty bands raised by HSE06's shift. Tauc's line is fitted where α is 100,000 to 400,000 per cm. The index is at 1550 nm, from that spectrum alone. The index leaves out the defects' absorption, below the Tauc gap or under 0.25 eV in r²SCAN. A nearly gapless cell's index can be a fifth from the others'.", "check_against_measurements": {"summary": "Against measurements on chalcogenide films and glasses, this method's mean error, and its root-mean-square error in a change, were: density 3% low and 4% (32 cases, and 1 with no value); Young's modulus 14% low and 20% (32 cases); index 7% high and 11% (18 cases); dielectric constant κ 4% high and 24% (8 cases, and 2 with no value); Tauc gap 22% low and 29% (27 cases). Over amorphous materials of all sorts, they were 1% high and 2% for 50 bond lengths, and 1% high and 13% for 53 coordination numbers. Between like materials the Tauc gap did no better than predicting no change. There were too few cases to judge dielectric constant κ. No formation energy or thermal conductivity was compared.", "properties": {"density": {"bar": "met", "least_change_taken_as_resolved": "10%"}, "Young's modulus": {"bar": "missed, with an error in a change of 20%, against a bar of 13% and 44% for predicting no change", "least_change_taken_as_resolved": "22%"}, "refractive index": {"bar": "missed, with an error in a change of 11%, against a bar of 3.5% and 22% for predicting no change", "least_change_taken_as_resolved": "13%"}, "mean bond length": {"bar": "missed, with an error in a change of 2.7% among films, against a bar of 2% and 22% for predicting no change", "least_change_taken_as_resolved": "4%"}, "mean coordination number": {"bar": "missed, with an error in a change of 13% (15% among films), against a bar of 10% and 69% for predicting no change", "least_change_taken_as_resolved": "17%"}}, "failed": {"Tauc gap, between like materials": "an error in a change of 29%, against a bar of 9% and 24% for predicting no change"}}, "atoms_in_the_cell": {"Ge": 28, "S": 27, "Sb": 26, "Se": 16}, "density_g_per_cm3": 4.577, "youngs_modulus_gpa": 29.184, "mean_coordination": 2.907, "mean_bond_length_angstrom": 2.522, "formation_energy_ev_per_atom": -0.119, "static_dielectric_constant": 22.904, "refractive_index": 3.913, "tauc_gap_ev": 0.421, "bulk_modulus_gpa": 21.595, "shear_modulus_gpa": 11.447, "electronic_dielectric_constant": 13.685, "hse06_gap_between_levels_at_gamma_ev": 0.933, "failures": [], "structure_from_the_learned_potential": {"cubic_cell_side_angstrom": 13.832, "positions_angstrom": {"Ge": [[7.66, 7.3, 10.105], [9.431, 1.772, 2.596], [10.856, 8.583, 9.657], [0.671, 2.749, 11.56], [13.282, 13.46, 12.774], [9.521, 9.411, 2.514], [2.934, 8.396, 6.916], [4.186, 6.322, 4.093], [4.622, 5.339, 9.976], [9.488, 5.915, 3.464], [9.083, 5.889, 11.561], [10.687, 12.584, 5.645], [9.933, 7.386, 6.802], [11.634, 11.787, 13.807], [2.975, 11.621, 7.833], [12.74, 0.405, 2.329], [2.925, 3.178, 4.779], [11.825, 8.851, 3.514], [7.434, 11.761, 4.331], [8.649, 1.912, 10.841], [1.73, 1.477, 8.383], [0.375, 10.518, 5.625], [7.499, 4.957, 7.039], [2.719, 8.738, 9.472], [7.413, 6.365, 4.912], [8.231, 12.325, 10.779], [5.815, 13.212, 13.594], [13.551, 10.447, 11.119]], "S": [[10.888, 0.926, 1.028], [2.352, 1.696, 10.578], [8.757, 8.857, 8.869], [8.563, 10.439, 12.163], [3.993, 7.491, 10.904], [5.954, 4.738, 11.856], [2.495, 5.056, 3.458], [6.27, 6.437, 8.56], [0.879, 12.324, 11.379], [1.512, 3.512, 13.498], [12.645, 1.493, 11.665], [0.575, 0.332, 0.713], [0.001, 4.682, 10.64], [12.333, 11.744, 2.164], [4.138, 6.586, 6.34], [5.956, 5.079, 3.629], [3.5, 10.79, 9.853], [1.378, 11.724, 4.092], [1.01, 2.195, 4.135], [9.543, 5.3, 7.84], [0.754, 11.321, 7.686], [5.755, 12.407, 2.975], [9.279, 7.303, 1.66], [9.429, 0.09, 11.953], [11.353, 6.692, 4.537], [0.67, 8.517, 10.385], [11.926, 7.594, 8.017]], "Sb": [[6.56, 12.8, 6.573], [6.934, 1.488, 5.199], [6.457, 2.586, 7.806], [2.745, 3.752, 7.398], [6.045, 2.135, 11.514], [5.968, 10.887, 1.036], [12.822, 0.311, 5.413], [12.793, 6.552, 0.412], [13.302, 4.119, 4.42], [0.251, 5.065, 7.122], [4.561, 2.377, 1.397], [7.551, 5.586, 13.718], [9.011, 11.389, 0.599], [7.158, 1.593, 0.389], [12.015, 3.236, 8.075], [13.071, 0.554, 8.323], [6.131, 9.047, 11.466], [12.822, 3.923, 1.516], [0.647, 7.933, 2.38], [11.075, 2.567, 5.329], [1.202, 5.803, 12.54], [3.237, 7.847, 0.88], [9.15, 1.61, 8.252], [4.358, 1.094, 3.973], [0.848, 10.839, 1.74], [9.084, 12.568, 7.921]], "Se": [[11.592, 10.862, 9.847], [6.37, 7.868, 13.744], [0.921, 8.203, 5.688], [3.647, 0.252, 0.165], [11.759, 10.305, 5.661], [4.224, 8.487, 3.199], [5.879, 13.04, 11.212], [4.17, 10.305, 6.26], [10.186, 4.154, 1.857], [12.845, 9.747, 13.276], [3.476, 10.269, 0.073], [10.916, 7.408, 11.743], [9.492, 12.745, 3.545], [7.744, 9.433, 4.167], [10.129, 3.723, 11.451], [3.565, 0.041, 7.656]]}}, "structure_relaxed_by_dft": {"cubic_cell_side_angstrom": 13.854, "positions_angstrom": {"Ge": [[7.725, 7.387, 10.187], [9.092, 1.752, 2.302], [10.958, 8.62, 9.649], [0.639, 2.673, 11.493], [13.258, 13.468, 12.784], [9.451, 9.353, 2.573], [2.818, 8.119, 6.858], [4.326, 6.276, 4.024], [4.636, 5.529, 10.166], [9.478, 5.782, 3.604], [9.165, 5.925, 11.601], [10.709, 12.698, 5.561], [9.932, 7.312, 6.849], [11.695, 11.805, 0.087], [3.037, 11.391, 7.876], [12.53, 0.743, 2.234], [2.951, 3.206, 4.742], [11.758, 8.828, 3.585], [7.359, 11.764, 4.324], [8.653, 1.965, 10.788], [1.691, 1.262, 8.308], [0.358, 10.418, 5.594], [7.382, 5.023, 7.197], [2.817, 8.604, 9.613], [7.373, 6.328, 4.984], [8.199, 12.347, 10.732], [5.783, 13.47, 13.552], [13.646, 10.376, 11.291]], "S": [[10.648, 0.816, 0.883], [2.301, 1.576, 10.512], [8.826, 8.932, 8.931], [8.723, 10.446, 12.127], [4.094, 7.554, 11.311], [6.168, 4.807, 11.804], [2.572, 5.078, 3.405], [6.248, 6.634, 8.658], [0.909, 12.302, 11.503], [1.484, 3.394, 13.459], [12.587, 1.466, 11.657], [0.444, 0.456, 0.719], [0.06, 4.632, 10.564], [12.366, 11.942, 2.282], [4.412, 6.452, 6.238], [6.101, 5.015, 3.533], [3.454, 10.769, 9.993], [1.41, 11.934, 4.36], [1.048, 2.239, 4.053], [9.484, 5.221, 7.964], [0.827, 10.874, 7.739], [5.603, 12.291, 2.994], [9.28, 7.193, 1.78], [9.424, 0.12, 11.848], [11.319, 6.653, 4.648], [0.75, 8.454, 10.691], [11.981, 7.593, 7.986]], "Sb": [[6.641, 12.924, 6.576], [7.0, 1.662, 5.19], [6.262, 2.635, 7.842], [2.771, 3.569, 7.407], [6.03, 2.257, 11.337], [5.971, 11.074, 0.883], [12.884, 0.377, 5.338], [12.654, 6.226, 0.26], [13.408, 4.222, 4.446], [0.276, 4.882, 7.286], [4.557, 2.586, 1.384], [7.683, 5.687, 13.834], [9.076, 11.329, 0.549], [7.105, 1.898, 0.254], [11.972, 3.035, 8.145], [13.03, 0.354, 8.267], [6.199, 9.082, 11.627], [12.884, 3.753, 1.418], [0.509, 8.444, 2.21], [11.13, 2.657, 5.394], [1.151, 5.74, 12.579], [3.207, 7.933, 0.929], [9.072, 1.728, 8.151], [4.473, 1.195, 3.898], [0.972, 11.344, 2.0], [9.205, 12.656, 7.874]], "Se": [[11.745, 10.872, 9.951], [6.524, 7.997, 0.094], [0.892, 8.198, 4.854], [3.615, 0.507, 0.084], [11.749, 10.357, 5.69], [4.366, 8.467, 3.177], [5.822, 13.133, 11.186], [4.313, 10.067, 6.427], [10.192, 4.046, 1.938], [12.926, 9.771, 13.494], [3.518, 10.383, 0.077], [11.062, 7.394, 11.704], [9.4, 12.788, 3.519], [7.685, 9.432, 4.274], [10.142, 3.721, 11.57], [3.498, 13.69, 7.544]]}}, "run_times": ["melt and quench on a learned NEP in LAMMPS, and an anneal on PET-MAD-S 1.6, 6 runs (97 to 103 atoms): 868 to 1,138 s each on 4 vCPUs (AMD EPYC, Intel Xeon).", "r²SCAN+rVV10 relaxation in VASP, 6 runs (97 to 103 atoms): 619 to 1,258 s each on 16 vCPUs (AMD EPYC, Intel Xeon).", "r²SCAN response to a field in VASP, 4 runs (97 to 103 atoms): 1,837 to 5,223 s each on 16 vCPUs (AMD EPYC, Intel Xeon).", "r²SCAN+rVV10 force constants in VASP, 4 runs (97 to 103 atoms): 433 to 764 s each on 16 vCPUs (AMD EPYC, Intel Xeon).", "r²SCAN+rVV10 elastic constants in VASP, 6 runs (97 to 103 atoms): 693 to 2,705 s each on 16 vCPUs (AMD EPYC, Intel Xeon).", "HSE06 levels in VASP, 4 runs (97 to 103 atoms): 154 to 280 s each on 16 vCPUs (AMD EPYC, Intel Xeon).", "r²SCAN optical spectrum in VASP, 4 runs (97 to 103 atoms): 462 to 728 s each on 16 vCPUs (AMD EPYC, Intel Xeon)."]}